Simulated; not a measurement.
{"formula": "BaSr2GaO4F", "space_group": "I4/mcm", "property": "vacancy", "of": {"defect": "F vacancy", "charge": 0}, "method": {"name": "r²SCAN supercell, relaxed in a fixed cell", "program": "dft", "known_error": "In 25 pure metals the vacancy's energy was 0.3 eV from the measured one on average and up to 1.1 eV off, and five vacancies other than O's in compounds with a gap were 0.2 to 1.1 eV too low; no alloy or metallic compound was checked, and of magnetic compounds only two oxides, whose O vacancies were 0.3 and 0.9 eV too high."}, "notes": ["It is in a supercell of 90 atoms that repeats every 11.4 Å.", "In the compound the chemical potential of F is at most its element's, and wherever it is lower, the vacancy costs less by as much.", "Only the neutral defect was calculated, though in a crystal with a gap a charged one may cost less.", "The remaining notes are on the crystal's structure and ground state.", "The gap in r²SCAN is typically 20 to 30% too narrow, by our tests."], "values": {"formation_energy_with_its_atom_put_in_its_element_eV": 6.89, "the_same_with_no_atom_moved_eV": 6.9, "element_as": "F₂ molecules", "change_of_net_moment_muB": 1.0}, "structure": {"cell": {"a": 6.904, "c": 11.427}, "sites": [["Ba", "4a", 0, 0, 0.25], ["Sr", "8h", 0.1676, 0.6676, 0], ["Ga", "4b", 0, 0.5, 0.25], ["O", "16l", 0.1432, 0.6432, 0.3577], ["F", "4c", 0, 0, 0]], "relaxed_in": "r²SCAN", "starting_structure": "a calculated one from the Materials Cloud three-dimensional crystals database, as copied in the data set Massive Atomic Diversity"}, "ground_state": {"method": "r²SCAN", "program": "dft", "energy_above_hull_meV_per_atom": 0, "magnetic_order": "none"}, "notes_on_the_results": {"notes": ["Relaxing moves the nearest atoms: 4 Sr by 0.02 Å outwards; 2 Ba by 0.01 Å outwards.", "The crystal's gap in r²SCAN is 4.78 eV, and the vacancy leaves 1.0 electrons in it, about 2.7 eV above the valence band, and 1.0 empty states in it, about 4.3 eV above the valence band.", "A learned potential (PET-OMat) gave DFT its first guess, and found no other low minimum by pushing the atoms around this vacancy."]}, "run_times": {"this_property": ["The learned potential PET-OMat, relaxations of a supercell with a vacancy (89 atoms, 1 defect position): 40 s on 16 vCPUs (Intel Xeon).", "r²SCAN relaxation in a fixed cell, 3 runs (4 k-points): from 23 s (90 atoms, 3 steps) to 38 s (89 atoms, spin-polarised, 4 steps) on 16 vCPUs (AMD EPYC), summing to 92 s.", "r²SCAN single point, 4 runs (89 atoms, spin-polarised): from 34 s (4 k-points) to 68 s (3×3×3 k-mesh) on 16 vCPUs (AMD EPYC), summing to 2.9 min.", "r²SCAN single point, 2 runs (18 atoms): 7 s (20 k-points) and 13 s (135 k-points) on 4 vCPUs (AMD EPYC).", "Together these used 83 vCPU-minutes.", "Its runs, timed or not, include those on the perfect crystal, but not any shared ones behind its element's energy."]}}